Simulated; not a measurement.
{"material": "amorphous SiO₂/largely crystalline HfO₂ with an oxide layer of 75% Zr and 25% Al", "family": "dipole layers between amorphous silica and largely crystalline hafnia", "design": {"dopant": "Zr", "codopant": "Al", "share": 25}, "added_cations_1e14_per_cm2": {"Al": 1.81, "Zr": 5.44}, "method": "Learned potentials made this structure. NEP89 quenched the two films, and PET-MAD relaxed them, and then, with every mass set to 25 u, melted the middle of the stack at 5000 K, held it at 3200 K for 4.5 ps, cooled it to 1400 K in 9 ps and then to 100 K, and relaxed it. r²SCAN at 500 eV (PAW, Γ point, dipole correction) then relaxed it for up to 12 steps, towards 0.12 eV/Å. Atoms tagged 0 stayed where the potentials put them, and those tagged 2 moved as one body. The undoped stacks' and crystalline oxides' values were calculated beforehand in the DFT code, with the same PAW files. A threshold shift is the vacuum step of a blank, which is the same stack with a layer of HfO₂, less this stack's.", "check_against_measurements": "This method missed its check: for six elements, differences between mean shifts were 0.32 V off, where 0.25 was allowed and predicting no change gives 0.44. That supports a large change's direction, and not its size. The other quantities are unchecked. Measured with Al alone, in other stacks: +40 mV for each 10¹⁴/cm² (Suarez-Segovia et al., IEEE Electron Device Letters), and +0.12 V for 0.56 nm of its oxide (Zheng et al., IEEE Transactions on Electron Devices, 2022). No measured shift was compared for Zr.", "limits": "There is no silicon channel, gate metal or fixed charge, and the layer was put at the interface by hand. The potentials have no explicit long-range electrostatics. PET-MAD's energies favour large dipoles more than r²SCAN's do, so it probably exaggerates differences between layers. The slab's free faces can set its gap. The melt's height is fixed by an assumed volume for each oxide, which the added thickness mostly repeats.", "note": "This is one small glass. Its step scatters from glass to glass by 0.6 to 1.2 V, depending on the layer, so only the mean of many is a prediction. A state's shares are as the DFT code divides it among the atoms, and another division would give other shares.", "zero_of_the_shifts": "The blank only adds HfO₂ to HfO₂, which should shift nothing, yet its vacuum step lies 0.26 ± 0.05 V from that of the stack with no layer, for an unknown cause. So the zero of these shifts is unsure by about that much, and those from the blank were mostly more negative than the measured ones. This layer's mean shift is negative from the blank and positive from the stack with no layer, so the calculation doesn't show which way it moves a threshold.", "threshold_shift_of_all_cells_V": {"mean": -0.049, "standard_error": 0.066, "cells": 128, "mean_from_the_stack_with_no_layer": 0.216}, "r2SCAN": {"vacuum_step_hafnia_less_silica_eV": -1.09, "slab_gap_eV": 4.395, "highest_filled_state_shares": {"O": 0.95, "Si": 0.0, "Hf": 0.05, "Zr": 0.0, "Al": 0.0}, "lowest_empty_state_shares": {"O": 0.36, "Si": 0.0, "Hf": 0.27, "Zr": 0.36, "Al": 0.0}, "threshold_shift_V": -0.834, "largest_force_left_eV_per_angstrom": 0.075, "dopants": {"Al": {"effective_coordination_number": 3.93, "oxygen_bond_angstrom": 1.765, "share_of_its_oxygens_on_Si": 0.38, "share_of_its_oxygens_on_Hf": 0.5}, "Zr": {"effective_coordination_number": 5.3, "oxygen_bond_angstrom": 2.08, "share_of_its_oxygens_on_Si": 0.35, "share_of_its_oxygens_on_Hf": 0.65}}, "Si_O_Si_bridges": 41, "oxygens_on_one_Si": 13, "O_O_bonds": 0}, "structure_from_the_learned_potentials": {"cell_angstrom": [10.5, 10.5, 29.0], "elements": "O O O O O Si O Si O O O O Si O Si O Si O Si O O O O Si O Si Si Si O Si O O O Si O Si Si O Si Si O O Si O O Si O Si O O O O O O O Si Si O O O O Si O O O O O O Si O O Si O O O O Hf O Hf Hf Hf Hf O O O O O O O Hf O O O O O O Hf O Hf Hf O O O O O O Hf O O O O Hf O Hf O O O Hf O Hf O O O O Hf O O O O O Hf Hf Hf O O Hf Hf O O Hf O Hf Hf Hf O Zr O Zr Zr Zr Al O O Zr O O O O O O O Zr O O Al O O", "tags": "11101000101010011001111111101001000111111101001000110011101000000100001011211122222121222121112122121111212211212121222222112212221211111211211211111111111111111111111", "positions_angstrom": [[3.65, 2.288, 9.659], [2.626, 7.554, 9.831], [4.239, 4.884, 9.79], [7.817, 4.798, 8.054], [10.186, 4.736, 12.585], [1.522, 1.25, 6.303], [5.402, 3.393, 7.797], [4.64, 0.647, 6.434], [5.868, 1.853, 13.645], [2.52, 8.545, 5.483], [9.656, 5.157, 10.025], [1.077, 5.396, 6.784], [5.035, 1.368, 9.553], [9.558, 6.74, 8.015], [8.636, 4.002, 6.898], [9.532, 0.958, 9.562], [2.67, 7.537, 11.436], [3.071, 0.876, 6.189], [10.462, 2.067, 8.657], [3.167, 9.013, 11.973], [1.178, 7.32, 12.012], [7.555, 6.84, 9.701], [2.4, 1.169, 11.602], [9.567, 4.051, 13.957], [8.574, 1.004, 12.137], [3.248, 10.376, 11.072], [5.077, 1.711, 15.022], [1.106, 8.886, 6.2], [9.073, 7.102, 11.697], [4.436, 5.568, 5.802], [0.708, 10.421, 5.74], [7.689, 4.706, 11.666], [4.964, 9.688, 5.801], [10.241, 6.297, 6.596], [1.336, 2.779, 5.698], [10.33, 8.132, 12.329], [3.927, 4.778, 11.376], [7.984, 9.355, 10.561], [2.32, 2.508, 10.624], [9.084, 0.068, 10.915], [3.64, 6.325, 11.966], [0.316, 0.328, 14.804], [2.011, 4.146, 6.33], [10.282, 9.548, 11.538], [1.316, 8.785, 7.827], [4.153, 4.334, 8.282], [0.897, 2.724, 9.866], [5.995, 3.208, 6.273], [0.04, 7.7, 5.818], [4.352, 5.691, 7.423], [6.48, 7.616, 12.081], [9.787, 7.625, 16.356], [7.597, 3.036, 6.167], [9.241, 5.176, 5.928], [2.608, 10.113, 9.596], [9.144, 5.31, 11.538], [7.599, 7.834, 10.981], [9.753, 3.099, 7.639], [5.142, 4.145, 12.193], [5.626, 4.54, 5.408], [3.855, 8.33, 7.722], [4.02, 8.399, 6.092], [4.667, 7.1, 5.356], [5.421, 1.825, 5.669], [1.115, 1.322, 7.848], [4.787, 0.191, 10.696], [2.792, 3.655, 7.683], [5.012, 0.698, 8.019], [2.661, 8.774, 8.744], [3.067, 4.83, 5.288], [2.588, 3.853, 11.498], [8.626, 5.834, 8.984], [8.169, 10.052, 15.101], [2.664, 3.661, 15.627], [2.273, 2.089, 23.711], [0.871, 2.446, 17.531], [4.441, 9.312, 19.556], [5.991, 8.284, 19.996], [7.523, 8.486, 23.284], [2.271, 5.9, 22.188], [0.522, 8.487, 23.286], [0.523, 3.236, 23.286], [7.523, 7.013, 21.896], [9.205, 0.455, 20.028], [0.522, 9.738, 21.701], [7.75, 8.265, 17.832], [0.523, 1.765, 21.896], [5.774, 7.341, 23.71], [0.523, 4.488, 21.703], [6.852, 9.128, 16.258], [9.27, 9.78, 23.657], [7.982, 5.536, 17.929], [2.295, 5.716, 19.987], [0.662, 8.218, 18.275], [9.272, 2.089, 23.71], [2.983, 8.086, 19.239], [4.023, 8.486, 23.287], [7.522, 1.764, 21.896], [5.774, 1.502, 17.987], [5.772, 5.9, 22.188], [4.28, 2.746, 18.685], [9.22, 8.325, 19.908], [7.183, 2.758, 18.549], [5.697, 0.528, 16.041], [2.272, 7.34, 23.712], [7.429, 0.237, 17.892], [5.771, 0.651, 22.185], [9.272, 7.339, 23.711], [5.845, 0.47, 19.941], [5.089, 8.812, 17.444], [4.02, 4.486, 21.705], [0.264, 9.639, 19.621], [7.522, 9.737, 21.7], [0.544, 4.378, 19.568], [4.02, 9.736, 21.703], [2.156, 3.189, 19.841], [2.27, 9.781, 23.66], [2.272, 0.651, 22.186], [0.523, 7.014, 21.897], [9.272, 0.651, 22.185], [5.772, 2.09, 23.711], [5.772, 4.532, 23.662], [9.464, 3.192, 19.374], [10.148, 10.43, 17.767], [7.522, 3.236, 23.286], [4.022, 1.764, 21.897], [0.555, 5.653, 18.004], [4.022, 7.012, 21.9], [7.52, 4.487, 21.703], [2.269, 4.531, 23.663], [7.666, 4.47, 19.491], [9.273, 5.9, 22.187], [7.534, 9.457, 19.571], [4.006, 0.346, 18.104], [2.303, 8.229, 16.227], [2.454, 1.657, 18.568], [3.926, 4.508, 19.565], [9.272, 4.529, 23.659], [2.012, 0.328, 19.966], [9.07, 1.682, 18.039], [5.773, 9.782, 23.659], [9.006, 1.176, 14.38], [9.302, 6.968, 18.292], [4.022, 3.235, 23.287], [7.306, 7.406, 15.002], [2.238, 6.867, 17.938], [5.195, 2.946, 16.113], [3.752, 9.74, 16.233], [1.586, 2.068, 15.548], [0.444, 9.333, 16.235], [9.037, 7.001, 14.933], [8.267, 3.098, 13.641], [5.771, 5.195, 19.975], [6.734, 2.911, 12.107], [6.283, 2.156, 10.236], [3.542, 1.113, 14.93], [9.361, 5.671, 20.09], [1.996, 0.295, 16.772], [3.7, 5.316, 17.629], [5.039, 8.747, 14.821], [4.812, 5.659, 14.939], [5.613, 7.104, 13.935], [8.784, 2.034, 16.163], [0.122, 2.891, 14.378], [4.157, 4.471, 16.051], [9.996, 8.094, 13.88], [9.242, 5.297, 14.879]]}, "structure_after_r2SCAN": {"cell_angstrom": [10.5, 10.5, 29.0], "elements": "O O O O O Si O Si O O O O Si O Si O Si O Si O O O O Si O Si Si Si O Si O O O Si O Si Si O Si Si O O Si O O Si O Si O O O O O O O Si Si O O O O Si O O O O O O Si O O Si O O O O Hf O Hf Hf Hf Hf O O O O O O O Hf O O O O O O Hf O Hf Hf O O O O O O Hf O O O O Hf O Hf O O O Hf O Hf O O O O Hf O O O O O Hf Hf Hf O O Hf Hf O O Hf O Hf Hf Hf O Zr O Zr Zr Zr Al O O Zr O O O O O O O Zr O O Al O O", "tags": "11101000101010011001111111101001000111111101001000110011101000000100001011211122222121222121112122121111212211212121222222112212221211111211211211111111111111111111111", "positions_angstrom": [[3.646, 2.288, 9.655], [2.636, 7.546, 9.808], [4.216, 4.889, 9.783], [7.817, 4.798, 8.054], [10.202, 4.902, 12.557], [1.522, 1.25, 6.303], [5.402, 3.393, 7.797], [4.64, 0.647, 6.434], [5.943, 1.896, 13.492], [2.52, 8.545, 5.483], [9.666, 5.169, 10.01], [1.077, 5.396, 6.784], [5.036, 1.378, 9.54], [9.558, 6.74, 8.015], [8.636, 4.002, 6.898], [9.49, 0.978, 9.482], [2.663, 7.541, 11.409], [3.071, 0.876, 6.189], [10.462, 2.067, 8.657], [3.191, 9.004, 11.952], [1.152, 7.376, 11.937], [7.541, 6.87, 9.63], [2.408, 1.157, 11.604], [9.586, 4.161, 13.901], [8.56, 1.076, 12.024], [3.266, 10.376, 11.067], [5.139, 1.85, 14.87], [1.106, 8.886, 6.2], [9.051, 7.186, 11.6], [4.436, 5.568, 5.802], [0.708, 10.421, 5.74], [7.679, 4.829, 11.617], [4.964, 9.688, 5.801], [10.241, 6.297, 6.596], [1.336, 2.779, 5.698], [10.312, 8.199, 12.23], [3.916, 4.781, 11.37], [7.948, 9.411, 10.466], [2.322, 2.494, 10.628], [9.049, 0.107, 10.828], [3.601, 6.319, 11.944], [0.395, 0.438, 14.621], [2.011, 4.146, 6.33], [10.257, 9.609, 11.437], [1.316, 8.785, 7.827], [4.153, 4.334, 8.282], [0.889, 2.697, 9.884], [5.995, 3.208, 6.273], [0.04, 7.7, 5.818], [4.352, 5.691, 7.423], [6.445, 7.693, 11.968], [9.852, 7.77, 16.217], [7.597, 3.036, 6.167], [9.241, 5.176, 5.928], [2.62, 10.111, 9.595], [9.142, 5.407, 11.506], [7.574, 7.889, 10.88], [9.753, 3.099, 7.639], [5.155, 4.166, 12.152], [5.626, 4.54, 5.408], [3.855, 8.33, 7.722], [4.02, 8.399, 6.092], [4.667, 7.1, 5.356], [5.421, 1.825, 5.669], [1.115, 1.322, 7.848], [4.8, 0.208, 10.693], [2.792, 3.655, 7.683], [5.012, 0.698, 8.019], [2.661, 8.774, 8.744], [3.067, 4.83, 5.288], [2.589, 3.838, 11.505], [8.626, 5.834, 8.984], [8.251, 10.168, 14.956], [2.725, 3.764, 15.558], [2.38, 2.34, 23.518], [0.898, 2.59, 17.371], [4.527, 9.545, 19.388], [6.075, 8.526, 19.849], [7.629, 8.738, 23.092], [2.378, 6.152, 21.996], [0.629, 8.739, 23.094], [0.629, 3.488, 23.094], [7.63, 7.265, 21.704], [9.317, 0.695, 19.835], [0.628, 9.99, 21.509], [7.833, 8.453, 17.699], [0.63, 2.017, 21.704], [5.88, 7.593, 23.518], [0.63, 4.74, 21.511], [6.918, 9.298, 16.14], [9.377, 10.032, 23.465], [8.073, 5.75, 17.75], [2.4, 5.951, 19.792], [0.746, 8.416, 18.105], [9.378, 2.34, 23.517], [3.028, 8.363, 19.106], [4.13, 8.738, 23.095], [7.628, 2.015, 21.703], [5.882, 1.704, 17.821], [5.878, 6.152, 21.996], [4.388, 2.97, 18.486], [9.327, 8.563, 19.761], [7.29, 2.98, 18.316], [5.774, 0.7, 15.895], [2.379, 7.591, 23.52], [7.52, 0.427, 17.715], [5.878, 0.902, 21.993], [9.379, 7.591, 23.519], [5.943, 0.704, 19.754], [5.163, 9.012, 17.317], [4.127, 4.738, 21.512], [0.368, 9.86, 19.433], [7.628, 9.989, 21.508], [0.633, 4.594, 19.394], [4.127, 9.988, 21.51], [2.258, 3.42, 19.64], [2.376, 10.033, 23.468], [2.378, 0.903, 21.994], [0.629, 7.266, 21.705], [9.379, 0.903, 21.992], [5.879, 2.342, 23.518], [5.878, 4.784, 23.47], [9.555, 3.42, 19.195], [10.205, 10.593, 17.582], [7.629, 3.487, 23.094], [4.129, 2.016, 21.705], [0.655, 5.86, 17.831], [4.128, 7.264, 21.708], [7.627, 4.739, 21.511], [2.376, 4.782, 23.471], [7.76, 4.675, 19.297], [9.379, 6.152, 21.995], [7.633, 9.675, 19.408], [4.09, 0.568, 17.924], [2.375, 8.408, 16.07], [2.55, 1.887, 18.38], [4.034, 4.719, 19.377], [9.378, 4.781, 23.467], [2.106, 0.582, 19.78], [9.18, 1.887, 17.864], [5.879, 10.033, 23.467], [9.079, 1.268, 14.22], [9.389, 7.177, 18.161], [4.129, 3.487, 23.095], [7.332, 7.543, 14.908], [2.33, 7.076, 17.822], [5.272, 3.127, 15.899], [3.814, 9.922, 16.092], [1.632, 2.19, 15.393], [0.505, 9.47, 16.081], [9.048, 7.096, 14.859], [8.321, 3.193, 13.515], [5.871, 5.404, 19.778], [6.779, 2.982, 12.009], [6.299, 2.175, 10.169], [3.609, 1.253, 14.772], [9.458, 5.896, 19.905], [2.056, 0.464, 16.628], [3.784, 5.527, 17.457], [5.088, 8.929, 14.698], [4.808, 5.815, 14.79], [5.64, 7.269, 13.848], [8.866, 2.161, 15.977], [0.184, 3.021, 14.238], [4.201, 4.625, 15.914], [9.972, 8.175, 13.77], [9.216, 5.387, 14.834]]}, "run_times": ["melt and quench of 2 cells with the learned potential PET-MAD, 64 runs (167 atoms): 2,811 to 7,148 s each on 4 vCPUs (AMD EPYC, Intel Xeon).", "r²SCAN relaxation, 128 runs (167 atoms): 130 to 963 s each on 16 vCPUs (AMD EPYC, Intel Xeon).", "HSE06 single point, 4 runs (167 atoms): 444 to 1,041 s each on 16 vCPUs (AMD EPYC, Intel Xeon)."]}